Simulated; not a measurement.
{"formula": "GaCrVO6", "space_group": "P4_2nm", "property": "orbital make-up of the electronic states", "method": {"name": "r²SCAN+U (U = 1 eV on Cr and 1 eV on V), with Löwdin's projections of the states", "program": "our DFT code", "known_error": "In our tests on eleven compounds of Cr to Ni, VASP's U, which acts on other orbitals than our DFT code's, gave the d states 1 to 9 points more of the valence edge, in one made the lowest empty state another band's, and moved the d states' centre up by up to 0.4 eV and the anion's p down by up to 0.6 in the five where those were compared, while another choice of orbitals often changes a share by 10 to 60% of itself."}, "notes": ["Our DFT code projects the states on free atoms' orbitals, made orthogonal by Löwdin's method, and our own script averages over energy, so counts and shares are approximate.", "A shell's centre is the mean energy of the middle 80% of its filled states, over all its element's atoms, and its marks are the means around their 10% and 90% points. Its count includes its share of the bonds, so a formally empty shell has one too.", "What a shell has below the lowest energy that is counted, as in the 2s bands of N, O and F, is left out, so its count can be short.", "Energies are from the valence-band top, and states are counted down to −12 eV, or −17 for Ga 4s. A shell may have gaps between its marks, so its centre is a mean and needn't be a level. Weight in a distant band can pull a mark far out, and the centre too.", "The U lowers the filled states of the shell that it acts on and raises the empty ones, so these figures depend on its size.", "The shares of the highest filled and the lowest empty state are means over any states that are degenerate with them. Those within 0.3 eV can differ, since a flatter band nearby can outweigh that state.", "The rest of the states lies in shells that aren't named, such as most elements' outer s, or in no orbital, as between the atoms. Most metals' empty p shells aren't projected on, so their neighbours' counts and shares take in part of that weight.", "The remaining notes are on the crystal's structure and ground state.", "r²SCAN+U can choose the wrong magnetic order, or give one to a crystal that really has none."], "caution": "The crystal's structure or ground state is in some doubt; see the notes after the results.", "values": {"filled_shells": {"Ga 4s": {"electrons_per_atom": 0.5, "centre_eV": -6.71, "lower_mark_eV": -7.6, "upper_mark_eV": -3.0}, "Ga 4p": {"electrons_per_atom": 0.7, "centre_eV": -4.89, "lower_mark_eV": -6.3, "upper_mark_eV": -2.1}, "Cr 3d": {"electrons_per_atom": 3.9, "centre_eV": -3.29, "lower_mark_eV": -5.9, "upper_mark_eV": -0.7}, "V 3d": {"electrons_per_atom": 2.8, "centre_eV": -4.44, "lower_mark_eV": -6.4, "upper_mark_eV": -2.1}, "O 2p": {"electrons_per_atom": 4.8, "centre_eV": -3.41, "lower_mark_eV": -6.1, "upper_mark_eV": -1.1}}, "shares_within_0.3_eV_of_the_valence_band_top_percent": {"O 2p": 59, "Cr 3d": 35, "V 3d": 3, "the rest": 2}, "shares_within_0.3_eV_of_the_conduction_band_bottom_percent": {"Cr 3d": 48, "O 2p": 37, "V 3d": 11, "Ga 4p": 1, "the rest": 3}, "shares_of_the_highest_filled_state_percent": {"O 2p": 60, "Cr 3d": 36, "V 3d": 2, "the rest": 2}, "shares_of_the_lowest_empty_state_percent": {"O 2p": 43, "Cr 3d": 42, "V 3d": 13, "the rest": 2}, "other_spins_edge_below_the_valence_band_top_eV": 0.35, "other_spins_edge_above_the_conduction_band_bottom_eV": 0.78, "top_and_bottom_have_opposite_spins": false}, "structure": {"cell": {"a": 4.461, "c": 8.743}, "sites": [["Ga", "2a", 0, 0, 0], ["Cr", "2a", 0, 0, 0.3316], ["V", "2a", 0, 0, 0.6591], ["O", "4c", 0.1924, 0.1924, 0.5081], ["O", "4c", 0.2026, 0.2026, 0.8301], ["O", "4c", 0.2035, 0.2035, 0.1728]], "relaxed_in": "r²SCAN+U (U = 1 eV on Cr and 1 eV on V)", "starting_structure": "a calculated one from the Alexandria database"}, "ground_state": {"method": "r²SCAN+U", "program": "our DFT code", "energy_above_hull_meV_per_atom": 89, "magnetic_order": "ferromagnetic"}, "notes_on_the_results": {"notes": ["The remaining notes are on the crystal's structure and ground state.", "The electrons with a U may settle in several states, and this is the lowest that a search found in this cell.", "In our tests on oxides of tetravalent or pentavalent Cr, so narrow a gap in r²SCAN with a U was typically a quarter of HSE06's. So it may be several times too narrow, though the only one that we could set against measurement was too wide."]}, "run_times": {"this_property": ["Our DFT code, r²SCAN+U single point with density of states (18 atoms, 196 k-points, 1,183-point k-mesh for the density of states, spin-polarised): 59 s on 16 vCPUs (AMD EPYC)."]}}